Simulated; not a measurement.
{"formula": "Pd3Pt3Ge2", "space_group": "Pmmm", "property": "relaxed structure and formation energy", "method": {"name": "r²SCAN", "program": "our DFT code", "known_error": "On alloys and other crystals with few anions or none in our tests, it missed measured formation enthalpies by 0.05 eV per atom and volumes by 1.5% on average. Its competing phases and elements may have used any of our builds. Put on one zero, their energies agreed within 0.13 meV per atom in nine of ten, but about one magnetic run in fifty ended in another state."}, "notes": ["A learned potential took the relaxation's first steps, and DFT finished it. No distortion of lower symmetry was looked for, except any that an order of spins or orbitals brings, so the crystal may be unstable against one.", "The values with spin–orbit coupling rest on a further run, with no atom moved. All the others leave it out. In our tests on six compounds, our DFT code and VASP differed by 0.01 eV per atom on average in the coupling's effect on the formation energy.", "The hull is built from a list of measured and predicted phases of these elements, in the same method. Most of those were relaxed by a learned potential and then loosely by DFT, which in a few left the potential's cell as it was.", "In our tests the cohesive energies of 22 transition metals missed by 0.4 eV per atom on average, and a compound carries its elements' errors in proportion.", "The states at the Fermi level are averaged over about 0.1 eV.", "A label such as Pd1 counts that element's sites, in the structure's order.", "The formation energy is relative to fcc Pd (ferromagnetic in r²SCAN, unlike the real metal; the moments lower that metal by about 10 meV per Pd atom), fcc Pt and diamond Ge.", "Our list of phases has no other structure of this formula, so none was compared."], "values": {"formation_energy_eV_per_atom": -0.302, "energy_above_hull_meV_per_atom": 88, "cohesive_energy_eV_per_atom": 4.94, "band_gap_eV": 0.0, "states_at_fermi_level_per_eV_per_atom": 0.31, "unenhanced_sommerfeld_coefficient_mJ_per_K2_per_mol_of_atoms": 0.72, "density_g_per_cm3": 14.56, "volume_Å3_per_atom": 14.96, "magnetic_order": "none", "formation_energy_with_spin_orbit_eV_per_atom": -0.283, "band_gap_with_spin_orbit_eV": 0.0, "states_at_fermi_level_with_spin_orbit_per_eV_per_atom": 0.33, "dimensions_of_bonding": 3, "is_polar": false, "nearest_neighbours_Å": {"Pt–Ge": 2.74, "Pd–Pd": 2.75, "Pd–Pt": 2.76}, "neighbours": {"Pd1": "4 Pd at 2.75 Å, 4 Ge at 2.76 Å and 4 Pt at 2.78 Å [cuboctahedron]", "Pd2": "2 Pd at 2.75 Å, 6 Pt (4 at 2.76 and 2 at 2.77 Å) and 4 Ge at 2.78 Å [cuboctahedron]", "Pt1": "4 Pd at 2.76 Å, 4 Pt at 2.78 Å and 4 Ge at 2.78 Å [cuboctahedron]", "Pt2": "4 Ge at 2.74 Å and 8 Pd (4 at 2.76 and 4 at 2.78 Å) [cuboctahedron]", "Pt3": "4 Ge at 2.77 Å, 4 Pd at 2.77 Å and 4 Pt at 2.78 Å [cuboctahedron]", "Ge": "6 Pt (2 at 2.74, 2 at 2.77 and 2 at 2.78 Å) and 6 Pd (2 at 2.76 and 4 at 2.78 Å) [cuboctahedron]"}, "shortest_distances_of_other_pairs_Å": {"Ge–Ge": 3.85}, "lowest_mixture_of_other_formulas": [{"formula": "PdPtGe", "space_group": "P-62m", "share_of_atoms": 0.562, "formation_energy_eV_per_atom": -0.497, "structure_is_from": "Alexandria"}, {"formula": "Pd3Ge", "space_group": "Pnma", "share_of_atoms": 0.25, "formation_energy_eV_per_atom": -0.439, "structure_is_by_analogy": true}, {"formula": "Pt", "share_of_atoms": 0.188}], "energy_above_that_mixture_meV_per_atom": 88}, "structure": {"cell": {"a": 3.91, "b": 3.945, "c": 7.762}, "sites": [["Pd", "1a", 0, 0, 0], ["Pd", "2s", 0.5, 0, 0.2494], ["Pt", "1c", 0, 0, 0.5], ["Pt", "1f", 0.5, 0.5, 0], ["Pt", "1h", 0.5, 0.5, 0.5], ["Ge", "2r", 0, 0.5, 0.2479]], "relaxed_in": "r²SCAN", "before_relaxation": {"source": "a guess, made by putting other elements into another crystal's structure, and relaxing or resizing it with learned potentials", "space_group": "Pmmm", "cell": {"a": 3.904, "b": 3.929, "c": 7.768}, "sites": [["Pd", "1a", 0, 0, 0], ["Pd", "2s", 0.5, 0, 0.2502], ["Pt", "1c", 0, 0, 0.5], ["Pt", "1f", 0.5, 0.5, 0], ["Pt", "1h", 0.5, 0.5, 0.5], ["Ge", "2r", 0, 0.5, 0.2494]]}}, "notes_on_the_results": {"notes": ["The relaxed crystal is itself among the listed phases, one built by analogy with a form of Pd₃Pt₃Sn₂.", "No lower state came from starting with parallel spins."]}, "run_times": {"relaxation_and_ground_state": ["The learned potential PET-MAD, first guess at the structure, which DFT may not use (8 atoms): 15 s on 4 vCPUs (AMD EPYC).", "Our DFT code, r²SCAN single point, 5 runs (8 atoms): from 9 s (294 k-points, light settings) to 20 s (800 k-points) on 4 vCPUs (AMD EPYC), summing to 68 s.", "Our DFT code, r²SCAN relaxation (8 atoms, 320 k-points, 5 steps): 8 s on 16 vCPUs (AMD EPYC).", "Our DFT code, r²SCAN single point with band energies (8 atoms, 392 k-points, bands at 330 k-points): 9 s on 16 vCPUs (AMD EPYC).", "Our DFT code, r²SCAN single point with density of states (8 atoms, 144 k-points, 1,152-point k-mesh for the density of states): 19 s on 4 vCPUs (AMD EPYC).", "Our DFT code, r²SCAN+SOC single point with density of states (8 atoms, 144 k-points, 1,152-point k-mesh for the density of states): 21 s on 16 vCPUs (AMD EPYC).", "Together these used 17 vCPU-minutes."]}}